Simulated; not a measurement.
{"formula": "Ba3NiSn2O9", "space_group": "P-3m1", "property": "lattice thermal conductivity", "of": {"temperature_K": 300}, "method": {"name": "the phonons' Boltzmann equation with three-phonon, four-phonon and isotope scattering but none by electrons or spins, and wave-like tunnelling between branches, on forces from r²SCAN+U", "program": "The DFT code, phono3py 4.13 and FourPhonon 1.3, with our own scripts for the force constants", "known_error": "In our test on six metals, against the lattice's part in published calculations that have the electrons' scattering, three came within 15% and three were about 2 to 4 times too high, and four carbides and nitrides that we checked for their high values were 4 to 9 times too high."}, "notes": ["The crystal is taken as perfectly ordered, and any mixing of its elements on one kind of site, as in a solid solution, would usually lower the conductivity, and greatly if their masses differ widely.", "The conductivity is a mean over directions, for the perfect lattice as it is at 0 K, whether or not that survives to this temperature.", "The force constants were fitted to the forces in 84 randomly displaced supercells, without the long-range forces of Born charges, which need a gap.", "The forces are those of the ferrimagnetic state that was calculated, at 0 K. Heat that the spins carry is left out, and so is their scattering of phonons. That scattering would lower the lattice's part, above all where the spins are disordered.", "The strongest bonds set the cubic forces' share, which says little of a loosely held atom.", "The carriers' medians are weighted by the heat that each mode carries, and that of the free path needn't be the product of the other two. These medians follow whichever modes still carry the heat, so more scattering can raise them.", "Branches are counted from the lowest at each wavevector.", "The phonons' mesh has 567 wavevectors, and a listed mode's share of the heat is that of all its equivalent wavevectors together. The modes nearest Γ also stand for the longer waves that the mesh misses, so their shares, and those of the lowest frequencies, depend on the mesh.", "Tunnelling between branches is in the conductivity, and is left out of the shares of the heat and of the medians.", "An element's sites are numbered in the order in which the structure lists them.", "The heat capacity and the diffusivity too are the vibrations' alone.", "The supercells' electrons are smeared by 0.2 eV, which weakens any anomaly that comes from the Fermi surface.", "Wavevectors q are in the reciprocal axes of the conventional cell.", "The values leave out spin–orbit coupling.", "The remaining notes are on the crystal's structure and ground state.", "r²SCAN+U can choose the wrong magnetic order, or give one to a crystal that really has none."], "caution": "Some of these results are doubtful; see the notes after them.", "structure": {"cell": {"a": 5.756, "c": 7.06}, "sites": [["Ba", "1a", 0, 0, 0], ["Ba", "2d", "1/3", "2/3", 0.3411], ["Ni", "1b", 0, 0, 0.5], ["Sn", "2d", "1/3", "2/3", 0.8296], ["O", "3e", 0.5, 0, 0], ["O", "6i", 0.1632, 0.8368, 0.6621]], "relaxed_in": "r²SCAN+U (U = 2.4 eV on Ni)", "starting_structure": "a calculated one from the Alexandria database"}, "values": {"conductivity_W_per_m_K": 3.6, "conductivity_by_axis_W_per_m_K": {"a": 3.8, "b": 3.8, "c": 3.2}, "isotopically_pure_conductivity_W_per_m_K": 3.6, "conductivity_in_100_nm_grains_W_per_m_K": 2.8, "conductivity_by_axis_within_one_100_nm_grain_W_per_m_K": {"a": 2.9, "b": 2.9, "c": 2.5}, "frequency_below_which_heat_is_carried_in_100_nm_grains_cm-1": {"50%": 75, "90%": 259}, "percent_of_heat_by_the_lowest_three_branches_in_100_nm_grains": 65, "lattice_thermal_diffusivity_mm2_per_s": 1.4, "isochoric_heat_capacity_MJ_per_m3_K": 2.62, "heat_carriers": {"median_free_path_nm": 26, "median_speed_km_per_s": 3.0, "median_lifetime_ps": 7.5, "percent_of_heat_capacity_that_carries_half_the_heat": 0.71}, "frequency_below_which_heat_is_carried_cm-1": {"50%": 61, "90%": 218}, "percent_of_heat_by_frequency_cm-1": {"0 to 50": 38, "50 to 100": 37, "100 to 150": 5, "150 to 200": 7, "200 to 250": 4, "250 to 300": 2, "300 to 350": 2, "over 350": 4}, "percent_of_heat_by_branch": {"1": 20, "2": 26, "3": 27, "4": 2, "5": 1, "6": 1, "7 to 45": 23}, "modes_that_carry_the_most_heat": [{"branch": 3, "at": "q = (1/9, 0, 0)", "equivalent_wavevectors": 6, "frequency_cm-1": 43, "speed_km_per_s": 5.5, "lifetime_ps": 23, "percent_of_heat": 8.6}, {"branch": 2, "at": "q = (1/9, 0, 0)", "equivalent_wavevectors": 6, "frequency_cm-1": 26, "speed_km_per_s": 3.4, "lifetime_ps": 31, "percent_of_heat": 4.4}, {"branch": 3, "at": "q = (1/9, 0, 1/7)", "equivalent_wavevectors": 6, "frequency_cm-1": 55, "speed_km_per_s": 5.1, "lifetime_ps": 13, "percent_of_heat": 3.5}, {"branch": 3, "at": "q = (0, 0, 1/7)", "equivalent_wavevectors": 2, "frequency_cm-1": 38, "speed_km_per_s": 5.4, "lifetime_ps": 25, "percent_of_heat": 3.1}, {"branch": 1, "at": "q = (1/9, 0, 0)", "equivalent_wavevectors": 6, "frequency_cm-1": 24, "speed_km_per_s": 3.2, "lifetime_ps": 22, "percent_of_heat": 2.8}, {"branch": 2, "at": "q = (0, 1/9, 1/7)", "equivalent_wavevectors": 6, "frequency_cm-1": 34, "speed_km_per_s": 3.3, "lifetime_ps": 22, "percent_of_heat": 2.6}, {"branch": 1, "at": "q = (0, 1/9, 1/7)", "equivalent_wavevectors": 6, "frequency_cm-1": 34, "speed_km_per_s": 3.3, "lifetime_ps": 21, "percent_of_heat": 2.5}, {"branch": 3, "at": "q = (0, 1/9, 1/7)", "equivalent_wavevectors": 6, "frequency_cm-1": 54, "speed_km_per_s": 4.9, "lifetime_ps": 9.4, "percent_of_heat": 2.4}], "heat_capacity_weighted_anharmonic_linewidth_percent_of_frequency": 3.1, "cubic_forces_at_classical_thermal_displacements_percent_of_harmonic": 21, "four_phonon_percent_of_heat_carrying_phonons_scattering": 6, "tunnelling_percent_of_conductivity": 13}, "ground_state": {"method": "r²SCAN+U", "program": "dft", "energy_above_hull_meV_per_atom": 117, "magnetic_order": "ferrimagnetic"}, "notes_on_the_results": {"notes": ["In r²SCAN+U the crystal has no gap, or one of under 0.1 eV. Heat that electrons carry, which is most of a good metal's, is left out, and so is their scattering of phonons. In our test, InAs, InSb and black phosphorus, whose calculated gaps are under 0.1 eV, came within 13% of their measured conductivities. Cu, TiC and θ-TaN came within 15% of the lattice's part in published calculations that have that scattering, but W was 4 times as high. Al was about 2 to 3.5 times as high as published even without it. TiN, HfN, TaC and NbC, which were checked for their high values, were 4 to 9 times as high as published lattice parts.", "The conductivity would be 6% higher without four-phonon scattering, and unchanged in the relaxation-time approximation.", "Our own correction for the longest sound waves, which phono3py's mesh samples poorly, gives 13% of the conductivity.", "The grains' walls are taken to scatter every phonon. The conductivity in grains includes 0.48 W/(m K) of tunnelling, which was calculated again with the walls' scattering added to the modes' widths. The values by axis within one grain include tunnelling.", "Tunnelling isn't calculated again for the mean values without four-phonon scattering and with one isotope of each element, but is held at 0.48 W/(m K).", "By the fitted force constants, the lowest optical mode at Γ is 105 cm⁻¹, moving the atoms mostly along c, with 95% of its kinetic energy on Ba (80% on Ba1 and 15% on Ba2); and the lowest mode of the waves that double the cell, at A, is 61 cm⁻¹, moving the atoms mostly perpendicular to c, with 54% of its kinetic energy on Ba (32% on Ba1 and 22% on Ba2), 31% on Sn and 15% on O. A mode can be low because its atoms are heavy, so these shares needn't show which atom is held most loosely.", "A separate calculation of its harmonic spectrum, by frozen waves, found no imaginary mode at its own wavevectors.", "The remaining notes are on the crystal's structure and ground state.", "The ground state's Fermi level lies about 0.9 eV below a gap of about 1.1 eV, with 2 holes between them for every 15 atoms.", "The crystal comes out as a metal with its U, which suits insulators: a U favours moments, and an order of charges or orbitals that would open a gap can be missed."]}, "run_times": {"this_property": ["Drawing of randomly displaced supercells: 2 s on 4 vCPUs (AMD EPYC).", "r²SCAN+U single point, 88 runs (spin-polarised): from 28 s (45 atoms, 30 k-points) to 4.9 min (75 atoms, 18 k-points) on 16 vCPUs, summing to 2.3 h.", "phono3py and FourPhonon, phonon Boltzmann transport with three-phonon scattering and randomly sampled four-phonon processes, after a fit of force constants to given forces (15 atoms, 567 three-phonon q-points): 5.0 min on 16 vCPUs (AMD EPYC).", "Together these used 37 vCPU-hours."]}}